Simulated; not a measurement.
{"fragment": "TiCl3", "formula": "TiCl3", "face": "TiSi(210)", "about": "Part of a network of reactions for the thermal atomic layer deposition of TiSi on itself. The slab was cut from the crystal at rev-vdW-DF2's lattice (a = 6.520, b = 3.632, c = 4.994 Å), and is 8.2 Å thick, with its lowest 56% of atoms held and Si outermost. In rev-vdW-DF2 it had the lowest surface energy of 38 endings of 9 low-index faces that aren't polar, each in its smallest cell, at chemical potentials midway between those of the film's equilibria with its two neighbouring solids. In rev-vdW-DF2's tests of this slab with Cl, CO and an adatom, a finer k-mesh than the energies' moved an energy of adsorption by up to 0.005 eV (0.3%), a wider cell (where the site was the same) by 0.006 eV (0.4%), and more held layers by 0.03 eV (1.6%), where the percentages are of those energies' mean size.", "method": "Plane-wave PAW DFT. rev-vdW-DF2 made the structures and vibrations, from starts that learned potentials proposed, and r²SCAN+rVV10, optB88-vdW and RPBE are single points on those structures. optB88-vdW is close kin to rev-vdW-DF2, so their agreement shows little, and RPBE has no dispersion, so it binds large fragments too weakly. A star marks what is adsorbed. Each fragment is alone in its cell on a clean face, where a film that grows is crowded and rough. Energies are electronic, with no zero-point energy unless they say so. The slab is Ti32Si32, with its lowest 36 atoms held, in a cell of 0.97 nm² by 25 Å, with a dipole correction. Its k-mesh is 2×2 shifted for structures and 3×3 shifted for energies, which are extrapolated from a Gaussian smearing of 0.2 eV. Each energy had a search for lower electronic states. rev-vdW-DF2's also tested for a magnet, and the other methods have spin only where it found one. Free molecules and solids were relaxed in rev-vdW-DF2 too, in cells and meshes of their own, and each method has one cutoff for them and the slab. Atoms count as bonded within 1.22 times the sum of their covalent radii plus 0.1 Å, and hollows of different stacking aren't told apart. Wavenumbers are with the slab held still, so by the reduced mass the stretch of a bond to one of its atoms is too low, by up to about half where that atom is much the lighter.", "search": "The learned potential PET-MAD relaxed 112 starts, which were made by docking it at random sites. It then tried 64 changes to the lowest. Another learned potential relaxed 144 more starts. DFT relaxed 5 of the proposed structures.", "known_errors": ["Against 9 binding energies of H, O and small molecules on Ru, Rh and Ir, derived from measurements, the mean absolute error was 0.33 eV (29% of the mean size) in rev-vdW-DF2, 0.49 (43%) in r²SCAN+rVV10, 0.33 (29%) in optB88-vdW and 0.29 (25%) in RPBE. In rev-vdW-DF2, all of them were too strong. RPBE's error is mostly that of NH₃ and two alkanes, which it binds too weakly or not at all. In rev-vdW-DF2, 7 differences between them of over 0.2 eV (0.61 on average) were 25% off, and 100% had the right sign. So rev-vdW-DF2 missed our pass mark (0.2 eV and 25%, with differences under 50% off and 85% right in sign). Trends between faces are barely tested. No measured case had a halogen, a precursor or a large ligand, or was on Mo or a compound.", "In all 26 whole reactions that were checked against tabulated enthalpies (of metal halides, carbonyls and RuO₄), all four methods put the way from the gaseous precursor to the film too far uphill, by a mean 1.6 to 1.9 eV a molecule (47% to 57% of the mean size). Their spread doesn't show this error, and how it's shared among the steps is unknown.", "A random 75 early fragments were searched again, about three times as hard and from another seed. In rev-vdW-DF2 that found a state over 0.1 eV lower (3% of a mean formation energy) in 6 of them, by at most 0.8 eV. The larger ones among them had had about 50 to 65 starts on PET-MAD, where later ones have 112."], "adsorption_energy_eV": {"reaction": "TiCl3(g) → TiCl3*", "unpaired_electrons_in_the_gas": 1, "rev-vdW-DF2": -3.21, "r²SCAN+rVV10": -3.13, "optB88-vdW": -3.17, "RPBE": -1.78, "range": "1.43 eV, 51% of their mean size (0.08 eV without RPBE)", "signs": "agree"}, "formation_energy_eV": {"reaction": "Ti(solid) + 3 HCl(g) → TiCl3* + 1.5 H2(g)", "rev-vdW-DF2": -5.89, "r²SCAN+rVV10": -6.17, "optB88-vdW": -6.09, "RPBE": -4.61, "range": "1.56 eV, 27% of their mean size (0.28 eV without RPBE)", "signs": "agree"}, "desorption": {"about": "Whole, by detailed balance with an ideal gas, assuming that every collision sticks with no barrier, on 15 sites a nm². It may react sooner. The adsorbate's atoms vibrate harmonically on a rigid slab, with imaginary modes and those under 50 cm⁻¹ raised to that, which understates the entropy of what is loosely bound.", "°C": [200, 300, 400], "rev-vdW-DF2_zero_point_change_on_adsorbing_eV": 0.03, "free_energy_of_adsorption_at_10_Pa_eV": {"rev-vdW-DF2": [-1.79, -1.5, -1.22], "r²SCAN+rVV10": [-1.7, -1.42, -1.14], "optB88-vdW": [-1.75, -1.46, -1.18], "RPBE": [-0.35, -0.07, 0.21]}, "log10_rate_constant_per_s": {"rev-vdW-DF2": [-15.2, -9.4, -5.4], "r²SCAN+rVV10": [-14.3, -8.7, -4.8], "optB88-vdW": [-14.8, -9.1, -5.1], "RPBE": [0.0, 3.2, 5.3], "range": [15.2, 12.6, 10.7], "range_without_RPBE": [0.9, 0.7, 0.6]}}, "in_rev-vdW-DF2": {"bonded": "Ti to 2 Si and 3 Ti; Cl to 1 Ti (×3)", "bonds_to_the_slab_Å": {"Ti1–Si(s)": [2.49, 2.59], "Ti1–Ti(s)": [3.12, 3.19, 3.23], "Cl2–Ti(s)": [2.54], "Cl3–Ti(s)": [2.47], "Cl4–Ti(s)": [2.72]}, "own_bonds_Å": {"Ti1–Cl2": 2.34, "Ti1–Cl3": 2.35, "Ti1–Cl4": 2.33}, "bader_charge_e": -0.46, "bader_charges_e": {"Ti1": 1.49, "Cl2": -0.66, "Cl3": -0.64, "Cl4": -0.65}, "work_function_eV": {"clean": 4.59, "with_it": 4.71}, "d_band_centre_of_the_bonded_atoms_when_clean_eV": 1.03, "largest_move_of_a_slab_atom_Å": 0.23, "wavenumbers_cm-1": "71 80 87 102 110 138 166 190 222 306 318 358", "poses_and_their_eV_above_it_on_the_structures_mesh": [["Ti to 2 Si and 3 Ti; Cl to 1 Ti (×3)", 0.0], ["Ti to 2 Si and 3 Ti; Cl to 1 Ti (×2)", 0.04], ["Ti to 1 Si and 2 Ti; Cl to 1 Ti (×3)", 0.16], ["Ti to 2 Si and 3 Ti; Cl to 1 Ti (×3)", 0.17], ["Ti to 2 Si and 3 Ti; Cl to 1 Ti (×2)", 0.26]], "structure_Å": "Ti1 0.00 0.00 1.56; Cl2 1.82 -1.28 2.27; Cl3 0.08 2.26 2.19; Cl4 -2.28 -0.12 2.00; Si(s) 0.42 0.25 -0.89; Ti(s) -2.16 0.22 -0.69; Ti(s) -0.12 2.63 -0.24; Ti(s) 2.11 -1.69 -0.22; Si(s) -0.52 -1.88 -0.15"}, "run_times": ["a search for a fragment's poses with the learned potential PET-MAD (68 atoms): 206 s on 16 vCPUs (AMD EPYC).", "relaxations with a learned potential, and not DFT (68 atoms): 14 s on one shared H100.", "rev-vdW-DF2 relaxation of a slab, 6 runs (64 to 68 atoms): 52 to 122 s each on 16 vCPUs (AMD EPYC, Intel Xeon).", "rev-vdW-DF2 single point on a slab, with a search for lower electronic states, 4 runs (64 to 68 atoms): 60 to 242 s each on 16 vCPUs (AMD EPYC, Intel Xeon).", "r²SCAN+rVV10 single point on a slab, with a search for lower electronic states, 2 runs (64 to 68 atoms): 129 to 346 s each on 16 vCPUs (Intel Xeon).", "optB88-vdW single point on a slab, with a search for lower electronic states, 2 runs (64 to 68 atoms): 42 to 72 s each on 16 vCPUs (Intel Xeon).", "RPBE single point on a slab, with a search for lower electronic states, 2 runs (64 to 68 atoms): 25 to 32 s each on 16 vCPUs (AMD EPYC, Intel Xeon).", "rev-vdW-DF2 force constants of an adsorbate by finite differences in the DFT code (68 atoms): 290 s on 16 vCPUs (Intel Xeon)."]}